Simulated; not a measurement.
{"formula": "Ca2Al2Sn2O9", "space_group": "Pbcn", "property": "point defect", "of": {"defect": "Al on Sn's site"}, "method": {"name": "HSE06 supercell at one k-point, with the atoms held where r²SCAN left them after a search in PBEsol, and corrected for its size", "program": "VASP 6.6.1, with our DFT code for the band gap and the permittivities, and pydefect 0.10.1 for the correction"}, "notes": ["Charges from +3 to −1 were calculated, in a supercell of 120 atoms whose images lie 10.5 Å apart. There, at one mean-value k-point, away from Γ, VASP relaxed 16 defect structures with PBEsol, and then, with r²SCAN, the best at each charge that the defect held. A relaxation stops, often at its first step in the second functional, once it is predicted to gain under 4 meV more in the first or 8 meV in the second, and that gain is counted. One that runs out of steps may have up to 50 meV left. The size correction (after Kumagai and Oba) uses a static permittivity of 9.0 to 9.9 by axis.", "VASP then ran HSE06 on four of the defect's structures and on the perfect cell, with the atoms held. Those are the states that were stable in r²SCAN or might become so, and the hybrid hasn't tested any other charge. The valence-band top is the perfect cell's highest level, moved by r²SCAN's step from its k-point to the true top, and the gap of 4.8 eV is HSE06's by our DFT code. These values leave out spin–orbit coupling, which hardly changes the ground state's gap.", "This Al has no valence electron left to give once the defect's charge is −1, so at +1 the further holes are on the host's atoms. Only the nearest neighbours are listed, so longer bonds may be left out.", "The remaining notes are on the crystal's structure and ground state.", "The gap in r²SCAN is typically 20 to 30% too narrow, by our tests."], "caution": "Some of these results are doubtful; see the notes after them.", "structure": {"cell": {"a": 8.995, "b": 5.5, "c": 14.914}, "sites": [["Ca", "8d", 0.0669, 0.1376, 0.1459], ["Al", "8d", 0.1568, 0.3093, 0.5286], ["Sn", "8d", 0.1554, 0.3661, 0.834], ["O", "4c", 0, 0.4732, 0.25], ["O", "8d", 0.0146, 0.2279, 0.9259], ["O", "8d", 0.1618, 0.3089, 0.4095], ["O", "8d", 0.1674, 0.0353, 0.7723], ["O", "8d", 0.2271, 0.4199, 0.0717]], "relaxed_in": "r²SCAN", "starting_structure": "a measured one from the Crystallography Open Database"}, "values": {"host_band_gap_eV": 4.84, "stable_charges": [2, 1, -1], "further_charges_may_be_stable": true, "transition_levels": [{"charges": "+2/+1", "above_valence_band_eV": 0.39, "below_conduction_band_eV": 4.45}, {"charges": "+1/-1", "above_valence_band_eV": 1.25, "below_conduction_band_eV": 3.58}]}, "ground_state": {"method": "r²SCAN", "program": "our DFT code", "energy_above_hull_meV_per_atom": 0, "magnetic_order": "none"}, "notes_on_the_results": {"notes": ["As the Fermi level rises through the gap, the defect's charge goes from +2 to +1, then −1. (+2/+1) lies 0.39 eV above the valence-band top and 4.45 eV below the conduction-band bottom. (+1/−1) lies 1.25 eV above the valence-band top and 3.58 eV below the conduction-band bottom. It takes more than one electron at once, but there the charge 0 lies 0.02 eV higher, so near that a negative U isn't shown.", "Counting from the valence-band top, the study from r²SCAN's energies, in the same gap, has (+2/+1) at 0.69 eV; (+1/0) at 0.76 eV; (0/−1) at 1.44 eV.", "At a charge of −1, it has 6 O at 1.87 to 2.22 Å, where Sn had 6 O at 2.02 to 2.21 Å. At a charge of +1, it has 5 O at 1.79 to 2.10 Å, where Sn had 6 O at 2.02 to 2.21 Å (of which 1 O is now 2.74 Å away), and lies 0.5 Å off the site, and one O atom has moved 1.2 Å off its site, and two O have formed a bond of 1.53 Å. At a charge of +2, with one unpaired electron and 75% of the atoms' spin on two O, it has 5 O at 1.76 to 2.22 Å, where Sn had 6 O at 2.02 to 2.21 Å (of which 1 O is now 2.82 Å away), and lies 0.6 Å off the site, and one O atom has moved 1.3 Å off its site, and two O have formed a bond of 1.46 Å.", "At a charge of +2, HSE06 leaves a force of 1.0 eV/Å, net of any in the perfect cell, on an atom, so that state might gain up to some tenths of an eV by relaxing.", "In the study in r²SCAN, the last hole at a charge of +2 is bound hardly more deeply, if at all, than one that traps itself in the perfect crystal, which gains 0.80 eV with its self-interaction avoided. So it may belong or pass to the host, and that charge may not be stable. HSE06 often makes so wide a gap too narrow, by a few tenths of an eV or, in the widest, by over 2 eV, so levels may lie further from one edge or both than is given, and one just inside the true gap may be missed."], "on_the_method": {"known_error": "This sort of defect wasn't checked systematically, but donors' levels deeper than 0.1 eV were 0.3 eV from measured ones on average, and anion vacancies' 0.5 eV."}}, "run_times": {"this_property": ["Our DFT code, HSE06 single point with band energies (60 atoms, 8 k-points, bands at 1 k-point): 2.9 min on 32 vCPUs (Intel Xeon).", "Our DFT code, r²SCAN single point with band energies (60 atoms, 30 k-points, bands at 4 k-points): 17 s on 16 vCPUs (Intel Xeon).", "Our DFT code, r²SCAN DFPT Γ-point phonons, permittivity and Born charges with their ground state (60 atoms, 12 k-points, further k-points of its own for the field's response): 10 s on one H100 GPU.", "pydefect, finite-size charge corrections, 20 runs: 2 to 3 s each on 4 vCPUs (AMD EPYC), summing to 44 s.", "Its runs, timed or not, include those on the perfect crystal, and the semilocal search for the defect's structures."]}}